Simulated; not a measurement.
{"step": "TiNCl2* + H* → TiNCl* + HCl*", "face": "TiN(100)", "about": "Part of a network of reactions for the thermal atomic layer deposition of TiN on itself. The slab was cut from the crystal at rev-vdW-DF2's lattice (a = 4.230 Å), and is 6.4 Å thick, with its lowest 50% of atoms held and N and Ti outermost. In rev-vdW-DF2 it had the lowest surface energy of 6 endings with the film's own formula, of 6 low-index faces that aren't polar, each in its smallest cell. In rev-vdW-DF2's tests of this slab with Cl, CO and an adatom, a finer k-mesh than the energies' moved an energy of adsorption by up to 0.03 eV (1.4%), a wider cell (where the site was the same) by 0.010 eV (0.5%), and more held layers by 0.12 eV (6.2%), where the percentages are of those energies' mean size. Its low work function can bring the program's warning of density in the vacuum, but 7.5 Å more vacuum moved the energies of NH₃, NH₂ and Br by under 0.001 eV (0.1% of their binding). Vibrations are taken on a rigid slab, so by the reduced mass the stretch of a bond to one of its N, other than H's, can be a quarter or more too low.", "method": "Plane-wave PAW DFT in our DFT code. rev-vdW-DF2 made the structures and vibrations, from starts that learned potentials proposed, and r²SCAN+rVV10, optB88-vdW and RPBE are single points on those structures. optB88-vdW is close kin to rev-vdW-DF2, so their agreement shows little, and RPBE has no dispersion, so it binds large fragments too weakly. A star marks what is adsorbed. Each fragment is alone in its cell on a clean face, where a film that grows is crowded and rough. Energies are electronic, with no zero-point energy unless they say so. The slab is Ti48N48, with its lowest 48 atoms held, in a cell of 1.07 nm² by 22.5 Å, with a dipole correction. Its k-mesh is 2×2 shifted for structures and 3×3 for energies, which are extrapolated from a Gaussian smearing of 0.2 eV. Each energy had a search for lower electronic states. rev-vdW-DF2's also tested for a magnet, and the other methods have spin only where it found one. Wavenumbers are with the slab held still, so by the reduced mass the stretch of a bond to one of its atoms is too low, by up to about half where that atom is much the lighter. Reactants and products are each at their lowest found, and apart, from runs that aren't among those timed here. Atoms count as bonded within 1.22 times the sum of their covalent radii plus 0.1 Å, and hollows of different stacking aren't told apart.", "search": "The learned potential PET-MAD began 36 scans and 80 guesses with the bonds half made, and refined the lowest, which it also tried at 24 other places. Another learned potential climbed from 32 copies of the lowest tops. DFT tried 1 of the lowest paths, and a lower one may exist. Moves between sites and conformers are taken to be faster than the step. One calculator jumped between all these structures, which is the likely cause of any warning on its trajectory's energy.", "known_errors": ["Against 15 barriers of small molecules on Ru, Rh, Ir and NiAl, derived from measurements (three are those of functionals that match molecular beams, one of them RPBE), the mean absolute error was 0.41 eV (46% of the mean size) in rev-vdW-DF2, 0.50 (55%) in r²SCAN+rVV10, 0.35 (39%) in optB88-vdW and 0.16 (18%) in RPBE. On average rev-vdW-DF2 put the 7 from the gas 0.56 eV (77%) too low, the 5 splittings on the surface 0.29 eV (31%) too low and the 3 recombinations 0.28 eV (22%) too high. In rev-vdW-DF2, 29 differences between them of over 0.2 eV (0.87 on average) were 58% off, and 86% had the right sign. So rev-vdW-DF2 missed our pass mark (0.2 eV and 25%, with differences under 50% off and 85% right in sign). RPBE met it. Trends between faces are barely tested. No measured case had a halogen, a precursor or a large ligand, or was on Mo or a silicide.", "In all 26 whole reactions that were checked against tabulated enthalpies (of metal halides, carbonyls and RuO₄), all four methods put the way from the gaseous precursor to the film too far uphill, by a mean 1.6 to 1.9 eV a molecule (47% to 57% of the mean size). Their spread doesn't show this error, and how it's shared among the steps is unknown.", "A random 162 steps were searched again on PET-MAD alone, about three times as hard and from another seed. In rev-vdW-DF2 its top was over 0.1 eV lower (about 14% of a typical barrier) in 24, and that much higher in 11. Only 10 of the lower ones were converged saddles that lead to the products, and those were at most 0.5 eV lower.", "As a test of the program alone, VASP made r²SCAN+rVV10 single points on the same structures for 1099 steps of smaller fragments without spin. Its barriers differed from our DFT code's by a mean 0.004 eV (0.6% of their mean size), and by at most 0.03."], "outcome": "On the lowest proposed path DFT couldn't converge this step's saddle, so the barrier is only an estimate, which may be too high or too low. The top is no stationary point: DFT relaxed it with its reacting coordinates held where PET-MAD's path was highest, and with springs on any other bond within the adsorbate that was about to part. ", "in_rev-vdW-DF2": {"apart": {"TiNCl2*": "Ti to 1 N and 4 Ti; Cl to 1 Ti (×2); N to 1 Ti", "H*": "H to 1 Ti", "TiNCl*": "Ti to 1 N and 4 Ti; Cl to 1 Ti; N to 1 Ti"}, "at_the_top": {"bonds_to_the_slab_Å": {"Ti1–N(s)": [1.96], "Ti1–Ti(s)": [2.75, 3.0, 3.11, 3.25], "Cl2–Ti(s)": [2.8], "Cl3–Ti(s)": [2.66], "N4–Ti(s)": [1.9]}, "own_bonds_Å": {"Ti1–Cl3": 2.35, "Ti1–N4": 1.72, "Cl2–H5": 1.3}, "bader_charge_e": -0.51, "bader_charges_e": {"Ti1": 1.4, "Cl2": -0.3, "Cl3": -0.7, "N4": -1.18, "H5": 0.27}, "work_function_eV": {"clean": 3.17, "with_it": 3.69}, "d_band_centre_of_the_bonded_atoms_when_clean_eV": 0.79, "moment_of_the_cell_μB": 0.73, "largest_move_of_a_slab_atom_Å": 0.32, "wavenumbers_cm-1": "254i 42 57 72 99 102 140 177 228 269 286 348 544 829 2724", "structure_Å": "Ti1 0.00 0.00 2.03; Cl2 -4.75 1.78 2.67; Cl3 2.09 0.91 2.59; N4 0.15 -1.71 2.02; H5 -4.08 0.75 3.09; Ti(s) -0.54 2.35 -0.14; Ti(s) 2.06 0.65 -0.06; Ti(s) -2.26 -0.22 -0.10; Ti(s) 0.32 -1.97 0.15; N(s) -0.09 0.21 0.09; Ti(s) -4.68 1.46 -0.11"}}, "notes": ["HCl* has no energy, as it relaxed to Cl* + H*."], "doubts": ["Some of these results are doubtful; see the notes after them."], "notes_on_the_results": {"doubts": ["No minimum was found for HCl on this face, so the barrier leaves out the products."]}, "run_times": ["a search for a fragment's poses with the learned potential PET-MAD (100 atoms): 346 s on 16 vCPUs (AMD EPYC).", "a search for a step's saddles with the learned potential PET-MAD (101 atoms): 3,432 s on 16 vCPUs (AMD EPYC).", "rev-vdW-DF2 search for a saddle and its ends in our DFT code, with the learned potential PET-MAD choosing the steps, 2 runs (101 atoms): 1,083 to 6,305 s each on 16 vCPUs (AMD EPYC).", "rev-vdW-DF2 relaxation of a slab in our DFT code (96 atoms): 72 s on 16 vCPUs (Intel Xeon).", "rev-vdW-DF2 single point on a slab in our DFT code, with a search for lower electronic states, 2 runs (96 atoms): 50 to 317 s each on 16 vCPUs (AMD EPYC, Intel Xeon).", "r²SCAN+rVV10 single point on a slab in our DFT code, with a search for lower electronic states (96 atoms): 131 s on 16 vCPUs (AMD EPYC).", "optB88-vdW single point on a slab in our DFT code, with a search for lower electronic states (96 atoms): 105 s on 16 vCPUs (Intel Xeon).", "RPBE single point on a slab in our DFT code, with a search for lower electronic states (96 atoms): 47 s on 16 vCPUs (Intel Xeon).", "searches for saddles and their ends with a learned potential, and not DFT (101 atoms): 13 s on one shared H100.", "rev-vdW-DF2 single point on a slab in our DFT code, with a search for lower electronic states (101 atoms): 278 s on 32 vCPUs (Intel Xeon).", "r²SCAN+rVV10 single point on a slab in our DFT code, with a search for lower electronic states (101 atoms): 248 s on 32 vCPUs (Intel Xeon).", "optB88-vdW single point on a slab in our DFT code, with a search for lower electronic states (101 atoms): 1,011 s on 32 vCPUs (Intel Xeon).", "RPBE single point on a slab in our DFT code, with a search for lower electronic states (101 atoms): 297 s on 32 vCPUs (Intel Xeon).", "rev-vdW-DF2 force constants of an adsorbate by finite differences in our DFT code (101 atoms): 981 s on 16 vCPUs (AMD EPYC)."]}